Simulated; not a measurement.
{"formula": "PdAu7", "space_group": "Fm-3m", "property": "Mössbauer parameters", "of": {"nucleus": "197Au"}, "method": {"name": "r²SCAN", "program": "dft", "known_error": "Those of linear gold(I) were 11 to 38% too small, and those of square-planar gold(III) up to 1.9 mm/s off, most of all where the measured one is near zero."}, "notes": ["Spin–orbit coupling is left out, which can move the gradients at and beside Au. In our tests it moved some heavy elements' by next to nothing, and Bi's in Bi₂Se₃ by over half."], "caution": "Some of these results are doubtful; see the notes after them.", "structure": {"cell": {"a": 8.191}, "sites": [["Pd", "4a", 0, 0, 0], ["Au", "4b", 0.5, 0.5, 0.5], ["Au", "24d", 0, 0.25, 0.25]], "relaxed_in": "r²SCAN", "starting_structure": "a calculated one from the Alexandria database"}, "values": {"sites": {"Au1": {"isomer_shift_mm_per_s": null, "quadrupole_splitting_mm_per_s": 0}, "Au2": {"isomer_shift_mm_per_s": null, "quadrupole_splitting_mm_per_s": -0.27, "Vzz_1e21_V_per_m2": -2.39, "asymmetry": 0.62, "Vzz_axis": "along ⟨110⟩ (towards a neighbouring Pd)"}}}, "ground_state": {"method": "r²SCAN", "program": "dft", "energy_above_hull_meV_per_atom": 3, "magnetic_order": "none"}, "notes_on_the_results": {"notes": ["The parameters are for atoms at rest. Velocities are for the γ ray of 77.3 keV. The splitting has the sign of eQVzz, for the ground level's tabulated quadrupole moment Q of +547 mb (Stone, IAEA, INDC(NDS)-0833, 2021). A site's number counts its element's sites in the structure's order.", "At Au1 the isomer shift comes out as −1.15 mm/s.", "At Au2 the isomer shift comes out as −0.60 mm/s.", "At Au2, a coarser mesh of k-points changes the quadrupole splitting by 0.02 mm/s.", "By Löwdin's projections in the DFT code, Au1's d orbitals hold 9.77 electrons; Au2's d orbitals hold 9.77 electrons, and dxy + dx²−y² − (dxz + dyz)/2 − dz² is 0.00, with z along the axis of Vzz. These counts move charge from anions to cations, so they compare only between sites with like neighbours, and to about 0.03 electron. A positive imbalance makes Vzz more positive, but uneven p orbitals, which aren't counted, often outweigh it.", "The isomer shift is against a source in Pt, from the density at the nucleus by a straight line that is fitted to the measured shifts of 12 sites. It misses those by nearly a fifth of their range, so the shift isn't given as a value."]}, "run_times": {"this_property": ["r²SCAN single point with electric field gradients (8 atoms, 14×14×14 k-mesh): 40 s on 4 vCPUs (Intel Xeon).", "r²SCAN single point with electric field gradients on a coarser k-mesh as a check (8 atoms, 11×11×11 k-mesh): 16 s on 4 vCPUs (Intel Xeon).", "r²SCAN single point (8 atoms, 9×9×9 k-mesh): 15 s on 4 vCPUs (AMD EPYC).", "Together these used 4.7 vCPU-minutes."]}}